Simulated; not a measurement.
{"formula": "CrB6H16", "space_group": "P-1", "property": "lattice thermal conductivity", "of": {"temperature_K": 300}, "method": {"name": "the phonons' Boltzmann equation with three-phonon, four-phonon and isotope scattering but none by spins, and wave-like tunnelling between branches, on forces from r²SCAN+rVV10", "program": "The DFT code, phono3py 4.13 and FourPhonon 1.3, with our own scripts for the force constants", "known_error": "In our tests near 300 K, some in PBEsol, crystals that were too anharmonic for this method or had imaginary modes came out at 0.3 to 4 times the measured value."}, "notes": ["The forces are those of the ferromagnetic state that was calculated, at 0 K. Heat that the spins carry is left out, and so is their scattering of phonons. That scattering would lower the lattice's part, above all where the spins are disordered. In our test at 300 K, MnF₂, MnO and MnTe, and NiO and Fe₂O₃ with a U, came out at 0.7 to 1.4 times their measured conductivities, but Cr₂O₃ at 3.4 times.", "An element's sites are numbered in the order in which the structure lists them.", "Wavevectors q are in the reciprocal axes of the conventional cell.", "The remaining notes are on the crystal's structure and ground state.", "Without a U, the gap in r²SCAN+rVV10 of a compound with moments on an open d shell can be several times too narrow.", "r²SCAN+rVV10 can choose the wrong magnetic order, or give one to a crystal that really has none."], "caution": "Some of these results are doubtful; see the notes after them.", "values": {"conductivity_W_per_m_K": null}, "structure": {"cell": {"a": 4.301, "b": 5.537, "c": 8.679, "alpha": 103.4, "beta": 93.01, "gamma": 111.3}, "sites": [["Cr", "1a", 0, 0, 0], ["B", "2i", 0.1079, 0.8234, 0.6235], ["B", "2i", 0.2733, 0.7943, 0.8112], ["B", "2i", 0.3224, 0.1126, 0.7932], ["H", "2i", 0.078, 0.7007, 0.9036], ["H", "2i", 0.124, 0.6082, 0.6859], ["H", "2i", 0.1923, 0.2513, 0.4047], ["H", "2i", 0.1507, 0.2232, 0.872], ["H", "2i", 0.2003, 0.1072, 0.6565], ["H", "2i", 0.2579, 0.7937, 0.5133], ["H", "2i", 0.3913, 0.7322, 0.1872], ["H", "2i", 0.5324, 0.7627, 0.8387]], "relaxed_in": "r²SCAN+rVV10", "starting_structure": "a measured one from the Crystallography Open Database"}, "ground_state": {"method": "r²SCAN+rVV10", "program": "dft", "energy_above_hull_meV_per_atom": 37, "magnetic_order": "ferromagnetic", "kind_of_order_is_decided_in_this_method": false}, "notes_on_the_results": {"notes": ["The conductivity isn't settled, since the calculation gives its phonons a mean width of 13.8% of their frequencies, which is too wide for the method, whose limit is 8%. That width may be the method's error, since the crystal has stiff bonds, with phonons up to 2633 cm⁻¹, and where such bonds swing, as in a molecular ion, this method can overstate four-phonon scattering. Without four-phonon scattering, whose calculated rates are unsure once they are so high, the mean width would be 2.6%. The fitted force constants give no imaginary phonon.", "Much of the heat would pass by tunnelling between modes, which this method overestimates in a crystal of weakly bound layers, chains or molecules. The solution itself came to 1.85 W/(m K), as a mean over directions. That and the figures below may be far off, and count as no values. In our tests, crystals that were too anharmonic mostly came out at 0.4 to 0.9 times their measured conductivities, but CuI at 4 times. The force constants were fitted to the forces in 142 randomly displaced supercells, with Born charges found by perturbation theory with PBEsol+U, on the crystal as relaxed in that, with a U of 2.8 eV on Cr.", "By direction, the solution came to 2.38 W/(m K) along a, 1.20 along b and 1.93 along c, and its principal values are 1.11, 2.03 and 2.43. The lowest lies 15° from b. The lowest isn't settled, since much of it is tunnelling between modes, which this method overestimates across weakly bound layers or chains. The middle principal value, 2.03, may be too high, since 43% of it is tunnelling between modes, which this method overestimates across weakly bound chains or molecules.", "The heat capacity is 1.84 MJ/(m³ K). In displacements as large as classical thermal motion's, the cubic forces are 19% of the harmonic ones. The strongest bonds set that figure, which says little of a loosely held atom. Over all the modes, most of which carry little heat, the phonons' widths are on average 13.8% of their frequencies, and would be 2.6% without four-phonon scattering. Four-phonon collisions make 23% of the scattering of those that carry the heat.", "Half of the heat is carried by phonons below 41 cm⁻¹, and nine tenths below 95, in a spectrum that reaches 2633 and whose widest gap runs from 1479 to 2152. Half is carried by free paths of over 12 nm, in modes that hold 0.90% of the heat capacity. Half is carried by phonons that are faster than 2.4 km/s, and half by those that live longer than 5.0 ps. These medians follow whichever modes still carry the heat, so more scattering can raise them.", "By frequency, in steps of 20 cm⁻¹ from zero, the shares of the heat are 11, 36, 29, 9, 6, 3 and 2%, with 3% above 140. By branch, counted from the lowest at each wavevector, the first 6 carry 34, 26, 26, 8, 2 and 2%, and the other 63 together 3%.", "These are the 8 modes with the largest shares of the heat on this mesh of 315 wavevectors, each with its number of equivalent wavevectors, its frequency, speed and lifetime, and their joint share: branch 1 at q = (0, 1/7, 0), ×2, 10 cm⁻¹, 2.5 km/s, 32 ps, 5.1%; branch 3 at q = (1/9, 0, 0), ×2, 42 cm⁻¹, 4.1 km/s, 11 ps, 4.7%; branch 3 at q = (1/9, −1/7, 0), ×2, 41 cm⁻¹, 3.8 km/s, 7.6 ps, 2.9%; branch 3 at q = (0, 0, 1/5), ×2, 37 cm⁻¹, 4.3 km/s, 6.3 ps, 2.6%; branch 2 at q = (1/9, 0, 0), ×2, 27 cm⁻¹, 3.2 km/s, 9.3 ps, 2.5%; branch 3 at q = (0, 1/7, 0), ×2, 38 cm⁻¹, 3.6 km/s, 7.3 ps, 2.5%; branch 1 at q = (0, 0, 1/5), ×2, 13 cm⁻¹, 2.1 km/s, 20 ps, 2.0%; branch 1 at q = (1/9, −1/7, 0), ×2, 24 cm⁻¹, 2.7 km/s, 9.2 ps, 1.8%. The modes nearest Γ also stand for the longer waves that the mesh misses, so their shares, and those of the lowest frequencies, depend on the mesh. The four-phonon rates are sampled at random, so the lifetime and share of a mode that is scattered mostly that way can be far off.", "It would be 26% higher without four-phonon scattering, the same with one isotope of each element, and the same by relaxation times. Tunnelling between modes gives 45% of it, or 0.83 W/(m K), which is left out of the shares of the heat above. Our own correction for the longest sound waves, which phono3py's mesh samples poorly, gives 11% of the conductivity. In grains of 100 nm, whose walls scatter every phonon, it is 1.69 W/(m K), or 91% as much. That includes 0.83 W/(m K) of tunnelling, which was calculated again with the walls' scattering added to the modes' widths. Of the heat in those grains, tunnelling aside, half is carried below 42 cm⁻¹ and nine tenths below 102, and the lowest three branches carry 83%. Tunnelling isn't calculated again for the mean values without four-phonon scattering and with one isotope of each element, but is held at 0.83 W/(m K).", "By the fitted force constants, the lowest optical mode at Γ is 104 cm⁻¹, with 70% of its kinetic energy on B (43% on B3 and 20% on B2) and 30% on H; and the lowest mode of the waves that double the cell, at q = (0, 1/2, 0), is 31 cm⁻¹, with 49% of its kinetic energy on B (17% on B1 and 16% on B2), 39% on Cr and 12% on H. Under 40 cm⁻¹ the fit can be off by tens of cm⁻¹, and can hide a weak instability. A mode can be low because its atoms are heavy, so these shares needn't show which atom is held most loosely.", "At 300 K its phonons are strongly damped. Heat then also shifts their frequencies, which is left out, and can change the value by a third or more. The widths and the four-phonon share may be too high, and the conductivity too low, since the crystal has stiff bonds, with phonons up to 2633 cm⁻¹, and where such bonds swing, as in a molecular ion, this method can overstate four-phonon scattering. Hydrogen's zero-point motion is large, and its effect on the force constants is left out. In our test, r²SCAN gave LiH 1.5 times its measured conductivity, and NaH 3 times a pressed pellet's.", "In its harmonic spectrum, by frozen waves, a mode at Γ or on the zone's boundary is too soft, beside the calculation's noise, to be sure of its frequency or that it's real.", "The remaining notes are on the crystal's structure and ground state.", "Its volume ends 7% smaller than in the measured structure from which it began. The calculation leaves out thermal and zero-point expansion.", "The magnetic order is undecided, since the lowest states are too close to rank with confidence."]}, "run_times": {"this_property": ["Drawing of randomly displaced supercells: 6 s on 4 vCPUs (Intel Xeon).", "r²SCAN+rVV10 single point, 146 runs (spin-polarised): from 9 s (69 atoms, 2×2×2 k-mesh) to 42 s (115 atoms, 8 k-points) on 16 vCPUs, summing to 45 min.", "PBEsol+U single point, 2 runs (23 atoms, 64 k-points, spin-polarised): 7 to 9 s each on 16 vCPUs (Intel Xeon).", "PBEsol+U single point, 2 runs (23 atoms, 30 k-points, spin-polarised, light settings): 8 s each on 4 vCPUs (Intel Xeon).", "PBEsol+U search for the lowest filling of the orbitals, 2 runs (23 atoms, 18 k-points, spin-polarised, light settings): 6 to 7 s each on 4 vCPUs (Intel Xeon).", "PBEsol+U relaxation, 3 runs (23 atoms, spin-polarised): from 9 s (60 k-points, 2 steps) to 27 s (64 k-points, 15 steps) on 16 vCPUs (Intel Xeon), summing to 60 s.", "PBEsol+U single point with band energies, 3 runs (23 atoms, 216 k-points, spin-polarised): from 13 s (bands at 52 k-points) to 16 s (bands at 15 k-points) on 16 vCPUs (Intel Xeon), summing to 43 s.", "PBEsol+U DFPT permittivity and Born charges with their ground state (23 atoms, 96 k-points, further k-points of its own for the field's response, spin-polarised): 42 s on 16 vCPUs (Intel Xeon).", "phono3py and FourPhonon, phonon Boltzmann transport with three-phonon scattering and randomly sampled four-phonon processes, after a fit of force constants to given forces (23 atoms, 315 three-phonon q-points): 18 min on 16 vCPUs (AMD EPYC).", "Together these used 17 vCPU-hours."]}}